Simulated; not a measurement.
{"formula": "La3Al2RhO9", "space_group": "P-3m1", "property": "elastic stiffness", "method": {"name": "r²SCAN, from the stresses under strains of about 1% with the atoms relaxed, at 0 K", "program": "dft", "known_error": "In our tests of r²SCAN on semiconductors and insulators without moments, the bulk modulus was typically 6% from the measured one (167 crystals), and the shear modulus 4%, mostly too high (57)."}, "notes": ["The constants are the independent ones, in Voigt's notation, with x along a and y in the plane of a and b.", "The first three moduli are a polycrystal's, as Hill's means of Reuss's and Voigt's bounds, and they give the sound speeds and the Debye temperature. The hydrostatic bulk modulus is a single crystal's, in the limit of zero pressure. The minimum conductivity is Cahill's estimate of what vibrations alone would carry in the same solid fully disordered, at high temperature, and isn't the crystal's.", "An elastically stable crystal can still have unstable vibrations.", "The remaining notes are on the crystal's structure and ground state.", "In our tests on compounds of Rh, Ir, Pd, Pt or Au with oxygen or a halogen, the gap in r²SCAN was typically 30 to 50% narrower than HSE06's, which may itself be too wide."], "structure": {"cell": {"a": 5.419, "c": 6.669}, "sites": [["La", "1a", 0, 0, 0], ["La", "2d", "1/3", "2/3", 0.3372], ["Al", "2d", "1/3", "2/3", 0.8431], ["Rh", "1b", 0, 0, 0.5], ["O", "3e", 0.5, 0, 0], ["O", "6i", 0.1722, 0.8278, 0.6757]], "relaxed_in": "r²SCAN", "starting_structure": "a calculated one from the Alexandria database"}, "values": {"bulk_modulus_GPa": 207, "shear_modulus_GPa": 104, "young_modulus_GPa": 267, "poisson_ratio": 0.28, "elastically_stable": true, "elastic_constants_GPa": {"C11": 332, "C12": 149, "C13": 138, "C33": 343, "C44": 119, "C14": -4.9}, "density_g_per_cm3": 7.03, "hydrostatic_bulk_modulus_GPa": 207, "bulk_modulus_bounds_GPa": [207, 207], "shear_modulus_bounds_GPa": [103, 105], "universal_anisotropy_index": 0.08, "bulk_over_shear_modulus": 1.99, "young_moduli_along_x_y_z_GPa": [245, 245, 264], "linear_compressibilities_along_x_y_z_per_TPa": [1.61, 1.61, 1.61], "longitudinal_sound_speed_km_per_s": 7.01, "transverse_sound_speed_km_per_s": 3.85, "mean_sound_speed_km_per_s": 4.29, "debye_temperature_K": 569, "minimum_lattice_thermal_conductivity_W_per_m_K": 1.6}, "ground_state": {"method": "r²SCAN", "program": "dft", "energy_above_hull_meV_per_atom": 43, "magnetic_order": "none"}, "run_times": {"this_property": ["r²SCAN relaxation in a fixed cell for the elastic constants, 5 runs (15 atoms, 135 k-points): from 6 s (2 steps) to 22 s (6 steps) on 16 vCPUs (AMD EPYC), summing to 83 s."]}}